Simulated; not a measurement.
{"formula": "K3CrBrF6", "space_group": "Pbam", "property": "magnetic ground state among collinear orders", "method": {"name": "r²SCAN+U (U = 1 eV on Cr)", "program": "dft", "known_error": "On oxides and halides with a U in our tests, it told rightly whether a magnet has a net moment or is an antiferromagnet in 158 of 184, missed measured ordered moments by 0.3 μB on average, and gave an order to 10 of 11 that really have none. Its competing phases and elements may have used any of our builds. Put on one zero, their energies agreed within 0.13 meV per atom in nine of ten, but about one magnetic run in fifty ended in another state."}, "notes": ["The moments are spins alone, and a site's is that within a sphere whose radius is about 0.4 of its atom's shortest bond.", "In our tests on five chlorides and bromides, the gap in r²SCAN with a U was up to 1.5 eV too narrow. We have tested no fluoride, whose gap may be several eV too narrow.", "With a U, an order of the d orbitals can distort a crystal far more than it really does."], "caution": "Some of these results are doubtful; see the notes after them.", "values": {"magnetic_order": "ferromagnetic", "kind_of_order_is_decided_in_this_method": false, "net_moment_μB_per_formula_unit": 2.0, "magnetisation_T": 0.11, "site_moments_μB": {"Cr": 1.63}, "list_of_orders": [{"order": "parallel spins", "energy_meV_per_magnetic_atom": 0}, {"order": "spins opposed in none of the Cr–Cr pairs at 5.84 Å and all at 6.06 Å", "energy_meV_per_magnetic_atom": 0.0}, {"order": "spins opposed in half of the Cr–Cr pairs at 5.84 Å and all at 6.06 Å", "energy_meV_per_magnetic_atom": 0.1}, {"order": "spins opposed in half of the Cr–Cr pairs at 5.84 Å and none at 6.06 Å", "energy_meV_per_magnetic_atom": 0.1}, {"order": "spins opposed in all of the Cr–Cr pairs at 5.84 Å and none at 6.06 Å", "energy_meV_per_magnetic_atom": 0.2}]}, "structure": {"cell": {"a": 8.233, "b": 8.282, "c": 6.056}, "sites": [["K", "2a", 0, 0, 0], ["K", "4h", 0.1585, 0.3404, 0.5], ["Cr", "2c", 0, 0.5, 0], ["Br", "2b", 0, 0, 0.5], ["F", "4g", 0.1557, 0.3438, 0], ["F", "8i", 0.1099, 0.6083, 0.2198]], "relaxed_in": "r²SCAN+U (U = 1 eV on Cr)", "starting_structure": "a calculated one from the Open Quantum Materials Database"}, "ground_state": {"method": "r²SCAN+U", "program": "dft", "energy_above_hull_meV_per_atom": 91}, "notes_on_the_results": {"notes": ["By their coarse meshes of k-points, the list's energies can be several meV off.", "The lowest orders that were compared lie within 1 meV per magnetic atom of each other, so in this method the crystal would order only below about 10 K, if at all, unless other pairs of spins couple more strongly.", "The crystal's structure is within 0.1 Å of space group P4/mbm.", "The crystal's relaxation began in space group P4/mbm with 22 atoms in the primitive cell, and didn't keep that symmetry.", "The magnetic order is undecided, since the lowest states are too close to rank with confidence. One of them has opposed spins and no net moment, and the values are for another.", "This is the lowest state found from seven collinear starts. The list's distances and energies, per Cr, are from rougher runs with fewer k-points, on the structure relaxed from parallel spins. In the rougher runs, an opposed order at +0.2 meV per Cr has a gap in r²SCAN+U that is 0.06 eV wider than parallel spins'. The list leaves out further states, from +0.2 up.", "The electrons with a U may settle in several states, and this is the lowest that a search found in this cell. The orbitals with a U have less symmetry than the starting structure, and the atoms were free to follow."]}}